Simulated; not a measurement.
{"material": "amorphous SiO₂/largely crystalline HfO₂ with an oxide layer of 50% Sn and 50% Ti, at 10.9×10¹⁴ cations/cm²", "family": "thinner and thicker dipole layers between amorphous silica and largely crystalline hafnia", "design": {"dopant": "Ti", "codopant": "Sn", "share": 50, "cations": 12}, "added_cations_1e14_per_cm2": {"Sn": 5.44, "Ti": 5.44}, "method": "Learned potentials made this structure. NEP89 quenched the two films, and PET-MAD relaxed them, and then, with every mass set to 25 u, melted the middle of the stack at 5000 K, held it at 3200 K for 4.5 ps, cooled it to 1400 K in 9 ps and then to 100 K, and relaxed it. r²SCAN at 500 eV (PAW, Γ point, dipole correction) then relaxed it for up to 12 steps, towards 0.12 eV/Å. Atoms tagged 0 stayed where the potentials put them, and those tagged 2 moved as one body. The undoped stacks' and crystalline oxides' values were calculated beforehand in the DFT code, with the same PAW files. A threshold shift is the vacuum step of a blank, which is the same stack with a layer of HfO₂, less this stack's. The blank's layer has as many cations as this one. What HSE06 adds to the blank is taken from a blank with eight. No cell was tested for whether bonds still join the silica to the hafnia.", "check_against_measurements": "At this dose the method failed its check. With La, Al and Y, mean shifts from the blank were 0.37 V off, where predicting no shift gives 0.29, though the three came out in the measured order. From the stack with no layer, which wasn't the check's zero, they were 0.20 V off. The measured values were interpolated or scaled from other doses, and the other elements and quantities are unchecked at this one. No measured shift was compared for Sn. Measured with Ti alone, in other stacks: about +0.25 V for 1 nm of its oxide (Maeng et al., Applied Physics Letters 96, 082905, 2010).", "limits": "There is no silicon channel, gate metal or fixed charge, and the layer was put at the interface by hand. The potentials have no explicit long-range electrostatics. PET-MAD's energies favour large dipoles more than r²SCAN's do, so it probably exaggerates differences between layers. The slab's free faces can set its gap. The melt's height is fixed by an assumed volume for each oxide, which the added thickness mostly repeats.", "note": "This is one small glass. Its step scatters from glass to glass by 0.6 to 1.2 V, depending on the layer, so only the mean of many is a prediction. A state's shares are as the DFT code divides it among the atoms, and another division would give other shares.", "zero_of_the_shifts": "The blank only adds HfO₂ to HfO₂, which should shift nothing, yet its vacuum step lies 0.41 ± 0.05 V from that of the stack with no layer, for an unknown cause. So the zero of these shifts is unsure by about that much, and those from the blank were mostly more negative than the measured ones. This layer's mean shift is negative from the blank and positive from the stack with no layer, so the calculation doesn't show which way it moves a threshold.", "threshold_shift_of_all_cells_V": {"mean": -0.137, "standard_error": 0.065, "cells": 120, "mean_from_the_stack_with_no_layer": 0.294}, "r2SCAN": {"vacuum_step_hafnia_less_silica_eV": -1.956, "slab_gap_eV": 3.172, "highest_filled_state_shares": {"O": 0.95, "Si": 0.01, "Hf": 0.0, "Sn": 0.01, "Ti": 0.02}, "lowest_empty_state_shares": {"O": 0.24, "Si": 0.0, "Hf": 0.02, "Sn": 0.08, "Ti": 0.66}, "threshold_shift_V": 0.557, "largest_force_left_eV_per_angstrom": 0.058, "dopants": {"Sn": {"effective_coordination_number": 4.96, "oxygen_bond_angstrom": 2.027, "share_of_its_oxygens_on_Si": 0.15, "share_of_its_oxygens_on_Hf": 0.56}, "Ti": {"effective_coordination_number": 4.11, "oxygen_bond_angstrom": 1.846, "share_of_its_oxygens_on_Si": 0.17, "share_of_its_oxygens_on_Hf": 0.42}}, "Si_O_Si_bridges": 44, "oxygens_on_one_Si": 8, "O_O_bonds": 0}, "structure_from_the_learned_potentials": {"cell_angstrom": [10.5, 10.5, 30.0], "elements": "O Si O O O Si Si Si Si O O Si O O Si O O Si O O O Si O O O O O Si Si Si O O O O O Si O Si O Si O O O Si Si O O O Si Si O O Si O Si O O O O O O Si O O Si O O O O O O Si Hf O O Hf O Hf O Hf O O Hf O Hf O O O O O Hf Hf Hf O O Hf O O O Hf O Hf O Hf O O O O Hf Hf Hf Hf O Hf O O O Hf O O O O O Hf O Hf O O O O Hf O O O O Hf O O O O O Hf O O O O O Sn Ti O O O O Ti O O Ti Ti Ti O O O Ti Sn Sn O O O O O Sn Sn O O O O O O O Sn", "tags": "000101101000011110101101111000110100010111000001100111101000011001010111222211211122221111112221221122221111221112222112212122111112211121222211111111111111111111111111111111111111", "positions_angstrom": [[9.705, 2.914, 5.112], [5.353, 4.503, 6.522], [2.316, 9.972, 5.636], [6.057, 3.401, 10.377], [0.91, 6.389, 7.452], [9.129, 6.164, 12.044], [3.737, 0.114, 12.547], [0.956, 6.766, 5.853], [1.413, 5.998, 13.522], [6.154, 0.969, 7.718], [7.594, 1.298, 5.55], [10.492, 2.656, 8.262], [0.578, 3.699, 7.166], [7.434, 8.602, 9.818], [4.653, 2.569, 10.709], [2.008, 7.438, 9.876], [2.063, 10.05, 9.973], [9.18, 1.547, 5.888], [5.42, 10.108, 9.875], [6.654, 5.392, 6.143], [1.038, 3.515, 11.483], [2.281, 8.708, 10.864], [1.204, 1.643, 8.64], [2.212, 7.268, 16.878], [9.642, 10.192, 12.652], [4.569, 1.4, 11.864], [9.076, 4.545, 11.845], [7.882, 5.614, 7.149], [3.874, 9.891, 6.173], [2.011, 6.292, 8.638], [1.209, 8.567, 12.068], [6.506, 6.083, 9.913], [5.508, 2.968, 6.006], [2.292, 5.618, 12.192], [10.183, 0.298, 5.539], [0.75, 9.684, 6.102], [4.953, 0.424, 5.47], [7.761, 7.088, 9.498], [9.308, 1.839, 7.487], [2.247, 4.482, 11.061], [10.03, 0.091, 9.982], [3.646, 3.726, 11.139], [0.666, 5.363, 5.03], [6.073, 1.426, 6.152], [3.725, 6.947, 6.335], [9.153, 5.271, 6.304], [5.13, 4.514, 8.144], [2.008, 4.929, 9.494], [9.97, 3.407, 11.14], [10.303, 4.247, 5.845], [4.221, 5.457, 5.878], [9.853, 3.398, 9.529], [0.875, 0.105, 9.071], [7.645, 0.422, 10.971], [6.314, 4.585, 9.281], [3.804, 10.355, 7.737], [9.48, 2.034, 11.757], [2.442, 7.147, 5.399], [4.506, 8.368, 6.098], [0.769, 9.697, 7.735], [0.193, 8.203, 5.636], [6.679, 9.639, 10.78], [2.568, 2.28, 16.871], [7.91, 7.113, 7.799], [4.909, 0.551, 8.687], [3.644, 9.21, 11.676], [7.689, 4.542, 8.37], [4.231, 1.868, 9.322], [3.37, 6.848, 7.932], [4.569, 10.427, 13.943], [9.041, 6.71, 10.473], [9.209, 0.515, 11.327], [0.833, 6.525, 24.532], [0.825, 2.523, 22.964], [0.833, 5.048, 23.148], [4.331, 1.271, 24.544], [7.804, 0.885, 19.254], [2.672, 0.917, 18.354], [2.583, 5.375, 24.964], [0.904, 2.204, 20.814], [0.816, 6.096, 19.356], [7.404, 7.343, 15.922], [6.08, 3.934, 23.438], [6.083, 0.123, 24.97], [0.829, 1.268, 24.543], [7.829, 10.302, 23.149], [2.47, 9.72, 17.425], [2.565, 6.362, 21.178], [2.498, 8.859, 21.3], [0.923, 3.582, 19.391], [6.648, 2.031, 17.724], [4.412, 2.432, 20.852], [7.831, 6.524, 24.534], [4.328, 7.772, 22.956], [0.831, 10.303, 23.142], [9.726, 4.848, 19.471], [2.58, 2.565, 24.918], [7.826, 2.525, 22.958], [0.518, 8.675, 19.088], [9.636, 10.177, 19.476], [6.084, 7.814, 24.912], [7.83, 1.273, 24.542], [4.332, 10.299, 23.155], [2.581, 3.933, 23.442], [9.532, 3.653, 21.206], [7.461, 2.105, 13.843], [9.647, 1.104, 21.018], [9.864, 7.128, 16.661], [6.081, 9.186, 23.44], [9.58, 9.189, 23.428], [6.047, 10.187, 19.638], [2.527, 4.995, 19.645], [7.169, 9.724, 14.919], [4.332, 6.519, 24.539], [2.575, 7.817, 24.909], [9.573, 2.569, 24.92], [7.827, 7.774, 22.949], [0.826, 7.576, 20.794], [9.394, 6.382, 20.866], [9.582, 5.38, 24.962], [4.33, 5.048, 23.149], [4.809, 1.435, 18.888], [9.581, 7.82, 24.899], [4.136, 7.707, 20.825], [4.328, 2.521, 22.959], [2.58, 9.185, 23.434], [4.367, 4.06, 19.645], [2.557, 3.63, 21.35], [7.699, 3.36, 19.185], [6.066, 8.9, 21.296], [7.807, 7.583, 20.821], [9.582, 0.125, 24.96], [6.081, 5.373, 24.962], [9.552, 8.942, 21.224], [4.728, 7.74, 16.466], [7.882, 2.218, 20.903], [2.576, 0.123, 24.963], [7.961, 5.854, 18.555], [7.83, 5.052, 23.146], [0.833, 7.774, 22.945], [6.078, 2.566, 24.913], [9.579, 3.936, 23.443], [6.24, 3.692, 21.288], [4.352, 9.133, 19.284], [2.677, 4.608, 17.501], [5.787, 4.007, 17.574], [0.639, 9.31, 15.046], [6.781, 7.983, 13.852], [8.67, 2.899, 15.043], [6.092, 6.472, 20.554], [9.472, 9.811, 17.348], [6.052, 1.128, 21.112], [1.277, 4.868, 14.673], [4.16, 3.65, 16.664], [10.421, 2.604, 15.304], [2.353, 7.146, 14.2], [3.584, 8.058, 17.757], [3.84, 6.683, 15.15], [0.797, 9.784, 13.339], [6.367, 9.077, 12.243], [5.278, 2.053, 16.066], [10.456, 6.44, 12.943], [8.622, 5.895, 16.696], [0.687, 8.616, 16.912], [7.689, 9.102, 16.836], [4.146, 4.794, 15.352], [3.791, 6.669, 19.037], [0.734, 0.924, 19.02], [7.9, 6.712, 12.906], [2.193, 0.451, 12.974], [1.081, 3.843, 16.375], [6.098, 0.94, 14.582], [8.045, 1.903, 16.434], [6.299, 10.358, 17.492], [8.294, 4.655, 15.382], [7.716, 8.806, 19.182], [5.082, 7.041, 13.964], [9.985, 4.565, 17.413], [2.754, 1.291, 20.436], [6.249, 4.84, 19.424]]}, "structure_after_r2SCAN": {"cell_angstrom": [10.5, 10.5, 30.0], "elements": "O Si O O O Si Si Si Si O O Si O O Si O O Si O O O Si O O O O O Si Si Si O O O O O Si O Si O Si O O O Si Si O O O Si Si O O Si O Si O O O O O O Si O O Si O O O O O O Si Hf O O Hf O Hf O Hf O O Hf O Hf O O O O O Hf Hf Hf O O Hf O O O Hf O Hf O Hf O O O O Hf Hf Hf Hf O Hf O O O Hf O O O O O Hf O Hf O O O O Hf O O O O Hf O O O O O Hf O O O O O Sn Ti O O O O Ti O O Ti Ti Ti O O O Ti Sn Sn O O O O O Sn Sn O O O O O O O Sn", "tags": "000101101000011110101101111000110100010111000001100111101000011001010111222211211122221111112221221122221111221112222112212122111112211121222211111111111111111111111111111111111111", "positions_angstrom": [[9.705, 2.914, 5.112], [5.353, 4.503, 6.522], [2.316, 9.972, 5.636], [6.037, 3.43, 10.401], [0.91, 6.389, 7.452], [9.104, 6.169, 11.9], [3.615, 0.048, 12.475], [0.956, 6.766, 5.853], [1.348, 5.995, 13.366], [6.154, 0.969, 7.718], [7.594, 1.298, 5.55], [10.492, 2.656, 8.262], [0.578, 3.699, 7.166], [7.487, 8.576, 9.912], [4.675, 2.552, 10.753], [1.941, 7.419, 9.852], [2.067, 10.049, 9.933], [9.18, 1.547, 5.888], [5.373, 10.016, 9.802], [6.654, 5.392, 6.143], [0.996, 3.578, 11.474], [2.214, 8.694, 10.809], [1.204, 1.643, 8.64], [1.778, 7.215, 16.788], [9.421, 10.157, 12.499], [4.608, 1.342, 11.912], [8.996, 4.537, 11.814], [7.882, 5.614, 7.149], [3.874, 9.891, 6.173], [2.011, 6.292, 8.638], [1.089, 8.609, 11.965], [6.497, 6.096, 9.9], [5.508, 2.968, 6.006], [2.325, 5.655, 12.093], [10.183, 0.298, 5.539], [0.75, 9.684, 6.102], [4.953, 0.424, 5.47], [7.762, 7.08, 9.467], [9.308, 1.839, 7.487], [2.255, 4.464, 11.022], [10.018, 0.118, 9.927], [3.602, 3.635, 11.2], [0.666, 5.363, 5.03], [6.073, 1.426, 6.152], [3.725, 6.947, 6.335], [9.153, 5.271, 6.304], [5.13, 4.514, 8.144], [2.068, 4.904, 9.458], [9.939, 3.428, 11.119], [10.303, 4.247, 5.845], [4.221, 5.457, 5.878], [9.84, 3.408, 9.514], [0.874, 0.112, 9.046], [7.59, 0.549, 10.707], [6.31, 4.592, 9.277], [3.804, 10.355, 7.737], [9.473, 2.038, 11.731], [2.442, 7.147, 5.399], [4.506, 8.368, 6.098], [0.769, 9.697, 7.735], [0.193, 8.203, 5.636], [6.676, 9.716, 10.68], [2.276, 2.232, 16.488], [7.91, 7.113, 7.799], [4.909, 0.551, 8.687], [3.578, 9.138, 11.63], [7.689, 4.542, 8.37], [4.248, 1.84, 9.378], [3.37, 6.848, 7.932], [4.35, 10.282, 13.905], [9.091, 6.626, 10.316], [9.121, 0.564, 11.201], [0.511, 6.519, 24.115], [0.503, 2.517, 22.547], [0.511, 5.042, 22.731], [4.009, 1.265, 24.127], [7.507, 0.866, 18.879], [2.399, 0.881, 17.971], [2.261, 5.368, 24.547], [0.604, 2.219, 20.388], [0.503, 6.073, 18.988], [7.074, 7.346, 15.616], [5.758, 3.928, 23.021], [5.761, 0.117, 24.553], [0.507, 1.262, 24.126], [7.507, 10.295, 22.732], [2.194, 9.684, 17.073], [2.274, 6.361, 20.742], [2.191, 8.854, 20.881], [0.621, 3.563, 18.917], [6.368, 2.023, 17.312], [4.099, 2.416, 20.447], [7.51, 6.518, 24.117], [4.006, 7.766, 22.539], [0.509, 10.297, 22.725], [9.413, 4.851, 19.067], [2.258, 2.559, 24.501], [7.504, 2.518, 22.541], [0.18, 8.68, 18.746], [9.341, 10.217, 19.118], [5.762, 7.808, 24.495], [7.508, 1.266, 24.125], [4.01, 10.293, 22.738], [2.259, 3.926, 23.025], [9.229, 3.658, 20.781], [7.218, 2.111, 13.449], [9.346, 1.127, 20.641], [9.525, 7.177, 16.281], [5.759, 9.18, 23.023], [9.258, 9.183, 23.011], [5.711, 10.189, 19.231], [2.235, 4.99, 19.205], [7.084, 9.776, 14.679], [4.01, 6.513, 24.122], [2.253, 7.811, 24.492], [9.252, 2.562, 24.503], [7.505, 7.768, 22.532], [0.521, 7.555, 20.404], [9.067, 6.38, 20.456], [9.26, 5.373, 24.545], [4.008, 5.042, 22.732], [4.489, 1.423, 18.495], [9.26, 7.813, 24.482], [3.838, 7.7, 20.414], [4.006, 2.514, 22.542], [2.258, 9.179, 23.017], [4.07, 4.045, 19.263], [2.22, 3.638, 20.921], [7.364, 3.347, 18.786], [5.757, 8.901, 20.883], [7.497, 7.58, 20.419], [9.26, 0.118, 24.543], [5.759, 5.366, 24.545], [9.2, 8.952, 20.829], [4.42, 7.618, 16.043], [7.568, 2.214, 20.5], [2.254, 0.116, 24.546], [7.656, 5.83, 18.147], [7.509, 5.045, 22.73], [0.511, 7.767, 22.528], [5.756, 2.559, 24.496], [9.257, 3.93, 23.026], [5.936, 3.694, 20.883], [4.049, 9.102, 18.865], [2.459, 4.58, 17.074], [5.487, 4.002, 17.172], [0.462, 9.326, 14.802], [6.719, 8.043, 13.614], [8.424, 2.939, 14.621], [5.802, 6.452, 20.168], [9.193, 9.856, 17.006], [5.737, 1.129, 20.71], [1.147, 4.799, 14.414], [3.921, 3.608, 16.21], [10.164, 2.597, 14.924], [2.26, 7.133, 14.087], [3.258, 7.975, 17.356], [3.9, 6.584, 14.623], [0.628, 9.882, 13.148], [6.33, 9.374, 12.202], [5.038, 2.034, 15.653], [10.426, 6.46, 12.768], [8.34, 5.879, 16.3], [0.372, 8.622, 16.639], [7.422, 9.082, 16.574], [4.043, 4.708, 14.864], [3.582, 6.616, 18.645], [0.449, 0.911, 18.646], [7.89, 6.85, 12.665], [2.082, 0.503, 12.772], [0.82, 3.772, 16.062], [5.914, 0.894, 14.176], [7.79, 2.017, 16.06], [6.006, 10.372, 17.113], [8.036, 4.701, 14.93], [7.377, 8.771, 18.746], [5.081, 7.012, 13.407], [9.692, 4.58, 17.003], [2.45, 1.286, 20.056], [5.931, 4.834, 19.023]]}, "run_times": ["melt and quench of 2 cells with the learned potential PET-MAD, 64 runs (180 atoms): 2,502 to 6,397 s each on 4 vCPUs (AMD EPYC, Intel Xeon).", "r²SCAN relaxation, 127 runs (180 atoms): 124 to 801 s each on 16 vCPUs (AMD EPYC, Intel Xeon).", "HSE06 single point, 4 runs (180 atoms): 538 to 1,555 s each on 16 vCPUs (AMD EPYC, Intel Xeon)."]}